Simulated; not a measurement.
{"formula": "TaMnCoAl", "space_group": "F-43m", "property": "band gap under pressure", "method": {"name": "r²SCAN, from cells of slightly less and more volume with the shape and atoms relaxed, at 0 K", "program": "dft", "known_error": "In our tests of r²SCAN on nine mostly stiff crystals without moments, the gap's dE/d ln V was on average 1.0 eV from the measured one and its dE/dP 7 meV per GPa, though a soft crystal's error per GPa can be many times that."}, "notes": ["The slopes leave out spin–orbit coupling, which can change them.", "The remaining notes are on the crystal's structure and ground state.", "r²SCAN puts the magnetic metals Cr, Fe and Co too low in energy beside many of their compounds, so one that has been made can seem unstable, most of all where that element is among its competing phases.", "In an intermetallic compound, boride, carbide or silicide of a transition metal, the gap in r²SCAN can be too wide as well as too narrow."], "caution": "Some of these results are doubtful; see the notes after them.", "values": {"gap_slope_with_pressure_meV_per_GPa": 5.4, "gap_slope_with_log_volume_eV": -1.23, "least_direct_gap_slope_with_log_volume_eV": -0.49, "hydrostatic_bulk_modulus_GPa": 228}, "structure": {"cell": {"a": 5.898}, "sites": [["Ta", "4a", 0, 0, 0], ["Mn", "4c", 0.25, 0.25, 0.25], ["Co", "4d", 0.75, 0.75, 0.75], ["Al", "4b", 0.5, 0.5, 0.5]], "relaxed_in": "r²SCAN", "starting_structure": "a calculated one from the Open Quantum Materials Database"}, "ground_state": {"method": "r²SCAN", "program": "dft", "energy_above_hull_meV_per_atom": 59, "band_gap_eV": 0.45, "band_gap_with_spin_orbit_eV": 0.42, "magnetic_order": "none"}, "notes_on_the_results": {"notes": ["With 2% less and more volume (steps of 0.02 in ln V), and the shape and atoms relaxed, the pressure changes by +4.75 and −4.37 GPa, which is a bulk modulus of 228 GPa.", "The r²SCAN gap changes by +25 meV when squeezed and by −24 meV when stretched, so dE/d ln V is −1.23 eV and dE/dP is 5.4 meV per GPa.", "The least direct gap changes by +10 meV when squeezed and by −10 meV when stretched, so its dE/d ln V is −0.49 eV and its dE/dP is 2.1 meV per GPa.", "A slope of under 1 eV in the volume is within the method's error, so even its sign is unsure."]}, "run_times": {"this_property": ["r²SCAN relaxation in a fixed cell, 3 runs (4 atoms, 9×9×9 k-mesh, 1 step): 6 to 7 s each on 4 vCPUs (AMD EPYC), summing to 20 s.", "r²SCAN single point with band energies, 3 runs (4 atoms, 432 k-points, bands at 33 k-points): 6 s each on 4 vCPUs (AMD EPYC), summing to 18 s.", "Together these used 2.5 vCPU-minutes."]}}